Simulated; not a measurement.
{"formula": "BaTiO3", "space_group": "C222_1", "property": "point defect", "of": {"defect": "K on Ba's site", "site": ["Ba", "8c", 0.0146, 0.3343, 0.0966]}, "method": {"name": "DD-RSH-CAM supercell at one k-point, with the atoms held where r²SCAN left them after a search in PBEsol, and corrected for its size", "program": "VASP 6.6.1, with our DFT code for the band gap and the permittivities, and pydefect 0.10.1 for the correction", "known_error": "Four deep acceptors' levels were 0.4 to 1.2 eV deeper than measured."}, "notes": ["VASP then ran DD-RSH-CAM on three of the defect's structures and on the perfect cell, with the atoms held. Those are the states that were stable in r²SCAN or might become so, and the hybrid hasn't tested any other charge. The valence-band top is the perfect cell's highest level, moved by r²SCAN's step from its k-point to the true top, and the gap of 4.6 eV is DD-RSH-CAM's by our DFT code. DD-RSH-CAM's share of exact exchange falls from 100% at short range to 19% at long range, which is the inverse of the crystal's electronic permittivity, and is half way between at 0.3 Å. Where a band edge is made of d levels whose shell isn't full, DD-RSH-CAM's gap can be far too wide: by 1 to 3 eV in the monoxides from MnO to NiO (Liu et al., 2020, J. Phys.: Condens. Matter 32, 015502). In our tests it is 0.7 eV too wide in TiO₂, whose shell is empty, and in LiCoO₂, whose cobalt has no moment, it is 6.5 eV where HSE06 gives 4.2.", "This K has no valence electron left to give once the defect's charge is −1, so at +1 the further holes are on the host's atoms. Only the nearest neighbours are listed, so longer bonds may be left out.", "The remaining notes are on the crystal's structure and ground state.", "The crystal lies 6 meV per atom above another structure of this formula, a measured one (COD 9016624) in space group R3m.", "A real form can lie above another if it is made at high pressure or temperature. DFT can also misrank two forms, as r²SCAN puts rutile above anatase, and hcp Co above bcc.", "The gap in r²SCAN is typically 20 to 30% too narrow, by our tests."], "caution": "Some of these results are doubtful; see the notes after them.", "structure": {"cell": {"a": 5.764, "b": 9.914, "c": 13.987}, "sites": [["Ba", "4b", 0, 0.0009, 0.25], ["Ba", "8c", 0.0146, 0.3343, 0.0966], ["Ti", "4a", 0.0271, 0, 0], ["Ti", "8c", 0.0237, 0.3314, 0.8461], ["O", "4b", 0, 0.5208, 0.25], ["O", "8c", 0.0004, 0.1644, 0.9196], ["O", "8c", 0.2244, 0.2557, 0.7532], ["O", "8c", 0.2473, 0.0822, 0.0806], ["O", "8c", 0.2489, 0.0844, 0.4191]], "relaxed_in": "r²SCAN", "starting_structure": "a calculated one from the Materials Project"}, "values": {"host_band_gap_eV": 4.65, "stable_charges": null, "transition_levels": [{"charges": "+1/-1", "above_valence_band_eV": null, "below_conduction_band_eV": null}]}, "ground_state": {"method": "r²SCAN", "program": "our DFT code", "energy_above_hull_meV_per_atom": 6, "magnetic_order": "none"}, "notes_on_the_results": {"notes": ["Charges from +1 to −1 were calculated, in a supercell of 90 atoms whose images lie 9.9 Å apart. There, at one mean-value k-point, away from Γ, VASP relaxed ten defect structures with PBEsol, and then, with r²SCAN, the best at each charge that the defect held. A relaxation stops, often at its first step in the second functional, once it is predicted to gain under 4 meV more in the first or 8 meV in the second, and that gain is counted. One that runs out of steps may have up to 50 meV left. The size correction (after Kumagai and Oba) uses a static permittivity taken as 29 to over 200 by axis. In our DFT code's perturbation theory with r²SCAN a polar vibration is too near zero in frequency to fix the permittivity, and that vibration is taken as real and very soft. Of two sites it is on the one that is lowest at a charge of −1, by 0.09 eV in PBEsol. Its other charges were started only there, and on another site its levels may differ.", "The study in r²SCAN has these doubts. A hole traps itself beside it by 0.76 eV, and in the perfect crystal by 0.67 eV, so the defect hardly binds it, and the energy and levels at a charge of 0 aren't counted. The hybrid ran only on its structures, so a level beside a charge of 0 isn't settled here either.", "As the Fermi level rises through the gap, the defect's charge seems to go from +1 to −1. (+1/−1) isn't settled, and came out 1.62 eV above the valence-band top and 3.03 eV below the conduction-band bottom. It takes more than one electron at once, but there the charge 0 lies 0.04 eV higher, so near that a negative U isn't shown.", "Counting from the valence-band top, the study from r²SCAN's energies, in HSE06's gap of 3.6 eV, has (+1/0) at 0.75 eV; (0/−1) at 0.75 eV. That puts (+1/0) 2.85 eV and (0/−1) 2.85 eV below HSE06's conduction-band bottom. That study's energy at a charge of 0 isn't plain r²SCAN's, whose self-interaction tends to spread a carrier. The trapped hole's energy is taken from its orbital, as calculated in the same structure without that carrier. Not all of that study's levels are settled.", "At a charge of −1, it has 12 O at 2.83 to 3.05 Å and 4 Ti at 3.33 to 3.44 Å, where Ba had 12 O at 2.80 to 3.03 Å and 4 Ti at 3.37 to 3.50 Å. At a charge of +1, it has 12 O at 2.86 to 3.09 Å and 5 Ti at 3.33 to 3.48 Å, where Ba had 12 O at 2.80 to 3.03 Å and 5 Ti at 3.37 to 3.52 Å, and two O have formed a bond of 1.52 Å.", "With self-interaction taken out, the study in r²SCAN traps a hole 0.75 eV from the valence-band top, at a charge of 0. Methods can differ by half an eV or more on such a carrier, even on one structure."]}, "run_times": {"this_property": ["Our DFT code, r²SCAN DFPT permittivity and Born charges with their ground state (30 atoms, 48 k-points, further k-points of its own for the field's response): 50 s on 16 vCPUs (AMD EPYC).", "Our DFT code, RPA@r²SCAN dielectric matrix at one q-point with its ground state (30 atoms, 3 k-points, 1,667 empty bands, 150 eV screening cutoff): 82 s on 16 vCPUs (AMD EPYC).", "Our DFT code, DD-RSH-CAM single point (30 atoms, 32 k-points): 3.5 min on 16 vCPUs (AMD EPYC).", "Our DFT code, r²SCAN single point (30 atoms, 24 k-points): 22 s on 4 vCPUs (AMD EPYC).", "Our DFT code, HSE06 single point (30 atoms, 32 k-points): 3.1 min on 16 vCPUs (AMD EPYC).", "Our DFT code, r²SCAN single point with band energies (30 atoms, 75 k-points, bands at 4 k-points): 14 s on 16 vCPUs (AMD EPYC).", "Our DFT code, r²SCAN DFPT Γ-point phonons, permittivity and Born charges with their ground state (30 atoms, 48 k-points, further k-points of its own for the field's response): 2.5 min on 16 vCPUs (AMD EPYC).", "Our DFT code, r²SCAN DFPT Γ-point phonons with their ground state (30 atoms, 192 k-points): 8.7 min on 16 vCPUs (AMD EPYC).", "pydefect, finite-size charge corrections, 20 runs: 2 to 5 s each on 4 vCPUs (Intel Xeon), summing to 58 s.", "Its runs, timed or not, include those on the perfect crystal, and the semilocal search for the defect's structures."]}}